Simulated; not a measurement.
{"formula": "Zr4FeZn3", "space_group": "P4/mmm", "property": "phonon-limited electrical resistivity", "method": {"name": "An attempt at harmonic phonons and their coupling to each spin's electrons by linear response in PBEsol, without spin–orbit coupling", "program": "dft", "known_error": "It leaves out magnons and disorder of the spins, and in our tests it gave 0.24 to 0.79 times the measured resistivities of seven magnets that are ordered at 300 K, and Fe's current a polarisation of 21%, against 77% measured in a film (arXiv:2412.20531)."}, "notes": ["It's in PBEsol since we don't run r²SCAN's linear response on magnets.", "The remaining notes are on the crystal's structure and ground state.", "r²SCAN puts the magnetic metals Cr, Fe and Co too low in energy beside many of their compounds, so one that has been made can seem unstable, most of all where that element is among its competing phases.", "r²SCAN can give a metal moments that are too large, or that the real one lacks, and can choose the wrong order."], "caution": "Some of these results are doubtful; see the notes after them.", "structure": {"cell": {"a": 3.296, "c": 13.209}, "sites": [["Zr", "2g", 0, 0, 0.1162], ["Zr", "2g", 0, 0, 0.3727], ["Fe", "1c", 0.5, 0.5, 0], ["Zn", "1d", 0.5, 0.5, 0.5], ["Zn", "2h", 0.5, 0.5, 0.2456]], "relaxed_in": "r²SCAN", "starting_structure": "a calculated one from the Alexandria database"}, "values": {"resistivity_300K_microohm_cm": null}, "ground_state": {"method": "r²SCAN", "program": "dft", "energy_above_hull_meV_per_atom": 25, "magnetic_order": "antiferromagnetic", "kind_of_order_is_decided_in_this_method": false}, "notes_on_the_results": {"notes": ["No value is given. PBEsol loses or turns 49% of its moments, so the response would be of another state than the ground state's. Either state may be the real one.", "Its phonons are real at the calculated wavevectors but come out imaginary between them, which can be a sign of a nearly unstable crystal, or only of interpolating a magnet's phonons. One such is 0.6i meV, at q = (0.03, 0.03, 0) in the reciprocal axes of the cell that is given, as folded into the magnetic cell's zone, which may be a real instability or the interpolation's fault. No larger mesh was tried, by our limits on a calculation's memory and time.", "The run wasn't on the structure given, but on the one to which it relaxes again in PBEsol.", "The remaining notes are on the crystal's structure and ground state.", "The magnetic order is undecided, since the lowest states are too close to rank with confidence."]}, "run_times": {"this_property": ["PBEsol single point (16 atoms, 49 k-points, spin-polarised): 14 s on 4 vCPUs (Intel Xeon).", "PBEsol single point (16 atoms, 324 k-points, spin-polarised): 11 s on 16 vCPUs (Intel Xeon).", "PBEsol relaxation (16 atoms, 128 k-points, spin-polarised, 5 steps): 22 s on 16 vCPUs (Intel Xeon).", "PBEsol DFPT electron–phonon coupling with its ground state and Boltzmann resistivity, stopped early after an imaginary phonon (16 atoms, 432 k-points, 16-point q-mesh, spin-polarised): 4.2 h on 60 vCPUs (Intel Xeon).", "Together these used 252 vCPU-hours."]}}